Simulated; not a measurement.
{"material": "amorphous ErScO₃ on GaN", "family": "amorphous insulators on GaN and silicon carbide", "design": {"channel": "GaN", "host": "Sc", "guest": "Er", "share": 0.5, "nitrogen": 0}, "what": "one periodic stack of amorphous ErScO₃ and GaN(0001), with two interfaces", "formula": "Er21Ga120Sc21H18N120O72", "method": "Quenched from the melt with the learned potential PET-MAD, and partly relaxed in r²SCAN (our DFT code) with the channel's inner planes held. The barriers use this stack's line-up, HSE06 edges for the channel, and dielectric-dependent PBE0 edges for the vibrating glass. The channel is two mirrored halves, whose backs are capped with hydrogen and face each other across a gap.", "check_against_measurements": {"summary": "Barriers for holes were compared with 18 photoemission values from three groups, mostly of simple oxides on GaN. A change of insulator within one group's values was 0.63 eV off, against 1.03 eV for predicting no change, but among the metal oxides alone it was hardly better than predicting no change. Barriers for electrons failed the same check (1.6 eV off, no better than no change), and oxynitrides, the interface's own dipole and the other properties are unchecked.", "properties": {"barrier for holes": {"bar": "missed, with an error in a change of 0.63 eV, where 0.5 was allowed and predicting no change gives 1.03", "least_change_taken_as_resolved": "0.65 eV"}}, "failed": {"barrier for electrons": "an error in a change of 1.63 eV, against a bar of 0.50 and 1.60 for predicting no change"}}, "known_limit": "Against 12 measured cases on GaN and SiC, ten of this method's conduction edges were within about 0.8 eV, as often high as low. MgO's was about 3 eV too low, and that of an oxide of Al and Ti 1.5 eV too high. So a change in the barrier for electrons between insulators was no better than predicting none. Where our DFT code holds a lanthanide's 4f shell in the core, it uses pslibrary's PAW files with an added f projector. That projector was set by agreement with VASP, so a repeat in VASP isn't wholly independent.", "caveats": ["The learned potential treated Er as Y. DFT has Er with its 4f shell in the core, so the edges leave out any 4f levels.", "By our own rule, a cell is partly crystallised if its cations' strongest Bragg peak is over half a perfect crystal's. Glassy ones have 0.15 to 0.4 of it, and some lie between.", "The hybrid's gaps of these glasses can miss those of real films by about 2 eV either way. Silica's is 9.9 eV against a measured 8.9 (Afanas'ev and Stesmans, 2000), and MgO's barriers on GaN are 2.3 eV for holes and 0.1 for electrons, against a measured 1.2 and 2.8 (Supardan and colleagues, 2019)."], "quench_ps": 13.8, "partly_crystallised": false, "strongest_bragg_peak_of_the_cations": 0.33, "barriers_ev": {"electrons": 1.022, "holes": 1.492}, "r2scan_gap_at_one_k_point_ev": 2.372, "largest_force_left_ev_angstrom": 0.038, "structure_from_learned_potential": {"lattice_angstrom": [[9.567, 5.524, 0.0], [-9.567, 5.524, 0.0], [0.0, 0.0, 45.16]], "sites_fractional": [["Ga", 0.9981, 0.491, 0.623], ["Ga", 0.1647, 0.823, 0.6207], ["Ga", 0.9975, 0.9904, 0.621], ["Ga", 0.1651, 0.3242, 0.6203], ["Ga", 0.3291, 0.6568, 0.6205], ["Ga", 0.3289, 0.1579, 0.621], ["Ga", 0.4977, 0.4932, 0.6212], ["Ga", 0.6645, 0.8313, 0.6208], ["Ga", 0.4941, 0.9896, 0.6214], ["Ga", 0.6574, 0.3211, 0.6229], ["Ga", 0.8338, 0.6598, 0.6214], ["Ga", 0.8259, 0.1576, 0.6218], ["N", 0.1617, 0.6558, 0.6066], ["N", 0.33, 0.9924, 0.607], ["N", 0.1636, 0.1583, 0.6067], ["N", 0.3311, 0.4917, 0.6067], ["N", 0.4952, 0.8253, 0.6068], ["N", 0.4965, 0.3267, 0.6071], ["N", 0.6659, 0.6622, 0.6081], ["N", 0.8324, 0.9948, 0.6068], ["N", 0.6603, 0.1578, 0.6074], ["N", 0.8288, 0.4891, 0.6087], ["N", 0.9986, 0.8249, 0.6068], ["N", 0.9965, 0.3242, 0.6079], ["Ga", 0.1657, 0.665, 0.5638], ["Ga", 0.3331, 0.9991, 0.5638], ["Ga", 0.1664, 0.1656, 0.5636], ["Ga", 0.3333, 0.499, 0.5636], ["Ga", 0.4995, 0.8326, 0.5637], ["Ga", 0.5, 0.3326, 0.564], ["Ga", 0.6668, 0.6663, 0.5642], ["Ga", 0.8335, 0.9997, 0.5638], ["Ga", 0.6659, 0.1658, 0.5641], ["Ga", 0.8329, 0.4982, 0.5647], ["Ga", 0.9999, 0.8323, 0.5638], ["Ga", 0.9994, 0.3324, 0.5643], ["N", 0.0, 0.5, 0.5496], ["N", 0.1667, 0.8333, 0.5496], ["N", 0.0, 0.0, 0.5496], ["N", 0.1667, 0.3333, 0.5496], ["N", 0.3333, 0.6667, 0.5496], ["N", 0.3333, 0.1667, 0.5496], ["N", 0.5, 0.5, 0.5496], ["N", 0.6667, 0.8333, 0.5496], ["N", 0.5, 0.0, 0.5496], ["N", 0.6667, 0.3333, 0.5496], ["N", 0.8333, 0.6667, 0.5496], ["N", 0.8333, 0.1667, 0.5496], ["Ga", 0.0, 0.5, 0.5063], ["Ga", 0.1667, 0.8333, 0.5063], ["Ga", 0.0, 0.0, 0.5063], ["Ga", 0.1667, 0.3333, 0.5063], ["Ga", 0.3333, 0.6667, 0.5063], ["Ga", 0.3333, 0.1667, 0.5063], ["Ga", 0.5, 0.5, 0.5063], ["Ga", 0.6667, 0.8333, 0.5063], ["Ga", 0.5, 0.0, 0.5063], ["Ga", 0.6667, 0.3333, 0.5063], ["Ga", 0.8333, 0.6667, 0.5063], ["Ga", 0.8333, 0.1667, 0.5063], ["N", 0.1667, 0.6667, 0.4921], ["N", 0.3333, 1.0, 0.4921], ["N", 0.1667, 0.1667, 0.4921], ["N", 0.3333, 0.5, 0.4921], ["N", 0.5, 0.8333, 0.4921], ["N", 0.5, 0.3333, 0.4921], ["N", 0.6667, 0.6667, 0.4921], ["N", 0.8333, 1.0, 0.4921], ["N", 0.6667, 0.1667, 0.4921], ["N", 0.8333, 0.5, 0.4921], ["N", 0.0, 0.8333, 0.4921], ["N", 1.0, 0.3333, 0.4921], ["Ga", 0.1667, 0.6667, 0.4488], ["Ga", 0.3333, 1.0, 0.4488], ["Ga", 0.1667, 0.1667, 0.4488], ["Ga", 0.3333, 0.5, 0.4488], ["Ga", 0.5, 0.8333, 0.4488], ["Ga", 0.5, 0.3333, 0.4488], ["Ga", 0.6667, 0.6667, 0.4488], ["Ga", 0.8333, 1.0, 0.4488], ["Ga", 0.6667, 0.1667, 0.4488], ["Ga", 0.8333, 0.5, 0.4488], ["Ga", 0.0, 0.8333, 0.4488], ["Ga", 1.0, 0.3333, 0.4488], ["N", 0.0, 0.5, 0.4346], ["N", 0.1667, 0.8333, 0.4346], ["N", 0.0, 0.0, 0.4346], ["N", 0.1667, 0.3333, 0.4346], ["N", 0.3333, 0.6667, 0.4346], ["N", 0.3333, 0.1667, 0.4346], ["N", 0.5, 0.5, 0.4346], ["N", 0.6667, 0.8333, 0.4346], ["N", 0.5, 0.0, 0.4346], ["N", 0.6667, 0.3333, 0.4346], ["N", 0.8333, 0.6667, 0.4346], ["N", 0.8333, 0.1667, 0.4346], ["Ga", 0.0, 0.5, 0.3913], ["Ga", 0.1667, 0.8333, 0.3913], ["Ga", 0.0, 0.0, 0.3913], ["Ga", 0.1667, 0.3333, 0.3913], ["Ga", 0.3333, 0.6667, 0.3913], ["Ga", 0.3333, 0.1667, 0.3913], ["Ga", 0.5, 0.5, 0.3913], ["Ga", 0.6667, 0.8333, 0.3913], ["Ga", 0.5, 0.0, 0.3913], ["Ga", 0.6667, 0.3333, 0.3913], ["Ga", 0.8333, 0.6667, 0.3913], ["Ga", 0.8333, 0.1667, 0.3913], ["N", 0.1667, 0.6667, 0.3771], ["N", 0.3333, 1.0, 0.3771], ["N", 0.1667, 0.1667, 0.3771], ["N", 0.3333, 0.5, 0.3771], ["N", 0.5, 0.8333, 0.3771], ["N", 0.5, 0.3333, 0.3771], ["N", 0.6667, 0.6667, 0.3771], ["N", 0.8333, 1.0, 0.3771], ["N", 0.6667, 0.1667, 0.3771], ["N", 0.8333, 0.5, 0.3771], ["N", 0.0, 0.8333, 0.3771], ["N", 1.0, 0.3333, 0.3771], ["H", 0.3333, 1.0, 0.3545], ["H", 0.1667, 0.1667, 0.3545], ["H", 0.3333, 0.5, 0.3545], ["H", 0.5, 0.8333, 0.3545], ["H", 0.6667, 0.6667, 0.3545], ["H", 0.6667, 0.1667, 0.3545], ["H", 0.8333, 0.5, 0.3545], ["H", 0.0, 0.8333, 0.3545], ["H", 1.0, 0.3333, 0.3545], ["Ga", 0.0067, 0.5064, 0.9998], ["Ga", 0.1695, 0.8393, 0.0031], ["Ga", 0.003, 0.0068, 0.9988], ["Ga", 0.1703, 0.3368, 0.0006], ["Ga", 0.337, 0.6728, 0.0014], ["Ga", 0.3365, 0.1703, 0.0002], ["Ga", 0.5009, 0.5034, 0.9978], ["Ga", 0.6722, 0.8378, 0.9986], ["Ga", 0.5063, 0.002, 0.9996], ["Ga", 0.6658, 0.3404, 0.9995], ["Ga", 0.8386, 0.6751, 0.9983], ["Ga", 0.8367, 0.1736, 0.0004], ["N", 0.1691, 0.6709, 0.0151], ["N", 0.341, 0.0059, 0.0147], ["N", 0.1694, 0.1692, 0.0141], ["N", 0.3368, 0.5041, 0.0141], ["N", 0.5067, 0.8374, 0.0145], ["N", 0.5006, 0.3381, 0.0142], ["N", 0.6689, 0.6693, 0.0129], ["N", 0.8352, 0.0053, 0.0138], ["N", 0.6684, 0.1731, 0.0134], ["N", 0.8378, 0.5067, 0.0131], ["N", 0.0006, 0.84, 0.0144], ["N", 0.0046, 0.3395, 0.0146], ["Ga", 0.1667, 0.6665, 0.058], ["Ga", 0.3352, 0.0014, 0.0577], ["Ga", 0.1668, 0.1665, 0.0573], ["Ga", 0.3344, 0.5003, 0.0572], ["Ga", 0.5015, 0.8342, 0.0575], ["Ga", 0.5002, 0.3343, 0.0572], ["Ga", 0.6668, 0.6668, 0.0565], ["Ga", 0.8334, 0.0003, 0.0571], ["Ga", 0.6667, 0.1676, 0.057], ["Ga", 0.8342, 0.5012, 0.0568], ["Ga", 0.9991, 0.8341, 0.0574], ["Ga", 0.0008, 0.3343, 0.0575], ["N", 0.0, 0.5, 0.0717], ["N", 0.1667, 0.8333, 0.0717], ["N", 0.0, 0.0, 0.0717], ["N", 0.1667, 0.3333, 0.0717], ["N", 0.3333, 0.6667, 0.0717], ["N", 0.3333, 0.1667, 0.0717], ["N", 0.5, 0.5, 0.0717], ["N", 0.6667, 0.8333, 0.0717], ["N", 0.5, 0.0, 0.0717], ["N", 0.6667, 0.3333, 0.0717], ["N", 0.8333, 0.6667, 0.0717], ["N", 0.8333, 0.1667, 0.0717], ["Ga", 0.0, 0.5, 0.115], ["Ga", 0.1667, 0.8333, 0.115], ["Ga", 0.0, 0.0, 0.115], ["Ga", 0.1667, 0.3333, 0.115], ["Ga", 0.3333, 0.6667, 0.115], ["Ga", 0.3333, 0.1667, 0.115], ["Ga", 0.5, 0.5, 0.115], ["Ga", 0.6667, 0.8333, 0.115], ["Ga", 0.5, 0.0, 0.115], ["Ga", 0.6667, 0.3333, 0.115], ["Ga", 0.8333, 0.6667, 0.115], ["Ga", 0.8333, 0.1667, 0.115], ["N", 0.1667, 0.6667, 0.1292], ["N", 0.3333, 1.0, 0.1292], ["N", 0.1667, 0.1667, 0.1292], ["N", 0.3333, 0.5, 0.1292], ["N", 0.5, 0.8333, 0.1292], ["N", 0.5, 0.3333, 0.1292], ["N", 0.6667, 0.6667, 0.1292], ["N", 0.8333, 1.0, 0.1292], ["N", 0.6667, 0.1667, 0.1292], ["N", 0.8333, 0.5, 0.1292], ["N", 0.0, 0.8333, 0.1292], ["N", 1.0, 0.3333, 0.1292], ["Ga", 0.1667, 0.6667, 0.1725], ["Ga", 0.3333, 1.0, 0.1725], ["Ga", 0.1667, 0.1667, 0.1725], ["Ga", 0.3333, 0.5, 0.1725], ["Ga", 0.5, 0.8333, 0.1725], ["Ga", 0.5, 0.3333, 0.1725], ["Ga", 0.6667, 0.6667, 0.1725], ["Ga", 0.8333, 1.0, 0.1725], ["Ga", 0.6667, 0.1667, 0.1725], ["Ga", 0.8333, 0.5, 0.1725], ["Ga", 0.0, 0.8333, 0.1725], ["Ga", 1.0, 0.3333, 0.1725], ["N", 0.0, 0.5, 0.1867], ["N", 0.1667, 0.8333, 0.1867], ["N", 0.0, 0.0, 0.1867], ["N", 0.1667, 0.3333, 0.1867], ["N", 0.3333, 0.6667, 0.1867], ["N", 0.3333, 0.1667, 0.1867], ["N", 0.5, 0.5, 0.1867], ["N", 0.6667, 0.8333, 0.1867], ["N", 0.5, 0.0, 0.1867], ["N", 0.6667, 0.3333, 0.1867], ["N", 0.8333, 0.6667, 0.1867], ["N", 0.8333, 0.1667, 0.1867], ["Ga", 0.0, 0.5, 0.23], ["Ga", 0.1667, 0.8333, 0.23], ["Ga", 0.0, 0.0, 0.23], ["Ga", 0.1667, 0.3333, 0.23], ["Ga", 0.3333, 0.6667, 0.23], ["Ga", 0.3333, 0.1667, 0.23], ["Ga", 0.5, 0.5, 0.23], ["Ga", 0.6667, 0.8333, 0.23], ["Ga", 0.5, 0.0, 0.23], ["Ga", 0.6667, 0.3333, 0.23], ["Ga", 0.8333, 0.6667, 0.23], ["Ga", 0.8333, 0.1667, 0.23], ["N", 0.1667, 0.6667, 0.2442], ["N", 0.3333, 1.0, 0.2442], ["N", 0.1667, 0.1667, 0.2442], ["N", 0.3333, 0.5, 0.2442], ["N", 0.5, 0.8333, 0.2442], ["N", 0.5, 0.3333, 0.2442], ["N", 0.6667, 0.6667, 0.2442], ["N", 0.8333, 1.0, 0.2442], ["N", 0.6667, 0.1667, 0.2442], ["N", 0.8333, 0.5, 0.2442], ["N", 0.0, 0.8333, 0.2442], ["N", 1.0, 0.3333, 0.2442], ["H", 0.3333, 1.0, 0.2668], ["H", 0.1667, 0.1667, 0.2668], ["H", 0.3333, 0.5, 0.2668], ["H", 0.5, 0.8333, 0.2668], ["H", 0.6667, 0.6667, 0.2668], ["H", 0.6667, 0.1667, 0.2668], ["H", 0.8333, 0.5, 0.2668], ["H", 0.0, 0.8333, 0.2668], ["H", 1.0, 0.3333, 0.2668], ["Er", 0.5216, 0.6134, 0.8723], ["O", 0.4921, 0.8123, 0.7156], ["O", 0.1716, 0.2519, 0.8321], ["O", 0.1704, 0.8067, 0.6612], ["O", 0.315, 0.1708, 0.8859], ["Er", 0.8164, 0.4656, 0.6887], ["Er", 0.3307, 0.772, 0.8757], ["O", 0.1741, 0.8568, 0.9632], ["O", 0.6731, 0.3672, 0.9585], ["O", 0.5532, 0.8961, 0.8931], ["O", 0.125, 0.599, 0.8968], ["O", 0.3403, 0.7384, 0.7712], ["Sc", 0.1542, 0.2855, 0.7474], ["O", 0.4856, 0.5308, 0.7752], ["O", 0.8687, 0.1003, 0.8377], ["Sc", 0.9857, 0.178, 0.9349], ["Sc", 0.4398, 0.9239, 0.7484], ["O", 0.0063, 0.9111, 0.8338], ["O", 0.504, 0.4494, 0.8334], ["O", 0.5842, 0.0897, 0.7183], ["O", 0.5311, 0.4325, 0.899], ["O", 0.3324, 0.1594, 0.6619], ["Sc", 0.5105, 0.8152, 0.936], ["Sc", 0.5245, 0.0877, 0.8059], ["O", 0.2744, 0.8736, 0.9087], ["Er", 0.7698, 0.183, 0.7489], ["O", 0.6564, 0.8378, 0.6616], ["Sc", 0.3307, 0.3745, 0.8055], ["O", 0.6784, 0.8402, 0.9571], ["O", 0.7952, 0.3848, 0.7336], ["O", 0.0021, 0.9823, 0.6616], ["Er", 0.3405, 0.3114, 0.9282], ["Sc", 0.6427, 0.631, 0.8027], ["Er", 0.9786, 0.1401, 0.6857], ["O", 0.0202, 0.4374, 0.8327], ["Er", 0.8639, 0.7306, 0.867], ["O", 0.0173, 0.5144, 0.9576], ["Sc", 0.0103, 0.268, 0.8116], ["O", 0.7422, 0.5524, 0.7814], ["O", 0.8524, 0.8173, 0.7152], ["Er", 0.5123, 0.2942, 0.8639], ["O", 0.3083, 0.6373, 0.661], ["Er", 0.5583, 0.3771, 0.7538], ["O", 0.1465, 0.2871, 0.9046], ["O", 0.9735, 0.6524, 0.7186], ["Er", 0.9379, 0.4547, 0.8749], ["O", 0.7132, 0.7043, 0.9024], ["O", 0.6033, 0.0131, 0.7775], ["Er", 0.2245, 0.6187, 0.8109], ["Er", 0.834, 0.4457, 0.8053], ["Er", 0.206, 0.515, 0.9319], ["O", 0.4214, 0.238, 0.7176], ["Er", 0.396, 0.6208, 0.7429], ["O", 0.2141, 0.6226, 0.7163], ["Sc", 0.8293, 0.3604, 0.9401], ["O", 0.5003, 0.4915, 0.957], ["O", 0.594, 0.1512, 0.8489], ["O", 0.3405, 0.6823, 0.961], ["O", 0.9939, 0.468, 0.6642], ["O", 0.9883, 0.0235, 0.9581], ["Er", 0.1328, 0.8579, 0.8013], ["O", 0.9685, 0.1125, 0.7793], ["Er", 0.1033, 0.1132, 0.8723], ["Sc", 0.4736, 0.133, 0.6875], ["Sc", 0.1615, 0.4739, 0.6856], ["O", 0.3437, 0.0063, 0.7787], ["Sc", 0.6774, 0.5371, 0.9327], ["O", 0.5018, 0.9815, 0.9582], ["Sc", 0.3154, 0.7909, 0.6864], ["O", 0.2927, 0.9418, 0.7152], ["O", 0.4794, 0.9708, 0.6634], ["O", 0.0326, 0.6363, 0.7867], ["Sc", 0.8516, 0.8646, 0.9305], ["O", 0.8436, 0.5236, 0.9113], ["O", 0.3015, 0.4235, 0.7173], ["O", 0.8375, 0.6561, 0.6629], ["O", 0.8899, 0.0325, 0.9018], ["O", 0.9164, 0.3329, 0.7806], ["O", 0.848, 0.6976, 0.9568], ["Sc", 0.3522, 0.327, 0.6848], ["O", 0.001, 0.8564, 0.9019], ["Sc", 0.2549, 0.0689, 0.7449], ["O", 0.1716, 0.3327, 0.9595], ["Sc", 0.647, 0.9798, 0.6891], ["O", 0.1717, 0.315, 0.6625], ["Er", 0.7329, 0.0752, 0.8762], ["O", 0.6694, 0.5446, 0.7213], ["O", 0.8049, 0.1324, 0.6623], ["Sc", 0.3422, 0.9959, 0.942], ["O", 0.1074, 0.1085, 0.7221], ["O", 0.7122, 0.7622, 0.8389], ["O", 0.4971, 0.4901, 0.6626], ["O", 0.1985, 0.4286, 0.7818], ["O", 0.7817, 0.8126, 0.7778], ["Er", 0.6745, 0.6782, 0.6847], ["Er", 0.0524, 0.7182, 0.9282], ["O", 0.3963, 0.6334, 0.9068], ["Sc", 0.8478, 0.6805, 0.7463], ["O", 0.6373, 0.2986, 0.6641], ["Er", 0.0525, 0.8555, 0.6921], ["O", 0.8512, 0.2069, 0.9601], ["O", 0.3748, 0.6316, 0.8424], ["O", 0.8142, 0.5247, 0.8486], ["O", 0.3053, 0.2466, 0.7708], ["O", 0.0266, 0.3283, 0.7203], ["O", 0.341, 0.1649, 0.9589], ["O", 0.81, 0.0401, 0.7202], ["Er", 0.0292, 0.5177, 0.7458], ["O", 0.2482, 0.8075, 0.8334], ["Sc", 0.9128, 0.9673, 0.747], ["Sc", 0.8604, 0.9427, 0.814], ["O", 0.6199, 0.272, 0.7886], ["O", 0.0584, 0.8993, 0.7582], ["O", 0.8447, 0.2681, 0.9019]]}, "structure_after_r2scan": {"lattice_angstrom": [[9.567, 5.524, 0.0], [-9.567, 5.524, 0.0], [0.0, 0.0, 45.16]], "sites_fractional": [["Ga", 0.9985, 0.4938, 0.6231], ["Ga", 0.1651, 0.8264, 0.6214], ["Ga", 0.9983, 0.9934, 0.6216], ["Ga", 0.1658, 0.3272, 0.6208], ["Ga", 0.3297, 0.6602, 0.6212], ["Ga", 0.3303, 0.1618, 0.6216], ["Ga", 0.4991, 0.4965, 0.6218], ["Ga", 0.6646, 0.8335, 0.6216], ["Ga", 0.4948, 0.993, 0.6219], ["Ga", 0.6593, 0.3248, 0.6233], ["Ga", 0.8345, 0.6632, 0.6216], ["Ga", 0.8269, 0.16, 0.622], ["N", 0.1624, 0.6592, 0.607], ["N", 0.3307, 0.9956, 0.6075], ["N", 0.1644, 0.1613, 0.6071], ["N", 0.3321, 0.4949, 0.6073], ["N", 0.4959, 0.8284, 0.6073], ["N", 0.4978, 0.3299, 0.6074], ["N", 0.6666, 0.665, 0.6083], ["N", 0.8328, 0.9965, 0.6071], ["N", 0.6612, 0.1607, 0.6078], ["N", 0.8298, 0.4925, 0.6088], ["N", 0.9996, 0.8283, 0.6072], ["N", 0.9974, 0.3271, 0.6081], ["Ga", 0.1658, 0.6655, 0.564], ["Ga", 0.3332, 0.9996, 0.5641], ["Ga", 0.1665, 0.1659, 0.5639], ["Ga", 0.3334, 0.4995, 0.564], ["Ga", 0.4995, 0.833, 0.564], ["Ga", 0.5001, 0.333, 0.5642], ["Ga", 0.6668, 0.6667, 0.5644], ["Ga", 0.8335, 0.9998, 0.5641], ["Ga", 0.6658, 0.1661, 0.5643], ["Ga", 0.8329, 0.4986, 0.5648], ["Ga", 0.0001, 0.8329, 0.564], ["Ga", 0.9996, 0.3327, 0.5644], ["N", 0.0, 0.5, 0.5496], ["N", 0.1667, 0.8333, 0.5496], ["N", 0.0, 0.0, 0.5496], ["N", 0.1667, 0.3333, 0.5496], ["N", 0.3333, 0.6667, 0.5496], ["N", 0.3333, 0.1667, 0.5496], ["N", 0.5, 0.5, 0.5496], ["N", 0.6667, 0.8333, 0.5496], ["N", 0.5, 0.0, 0.5496], ["N", 0.6667, 0.3333, 0.5496], ["N", 0.8333, 0.6667, 0.5496], ["N", 0.8333, 0.1667, 0.5496], ["Ga", 0.0, 0.5, 0.5063], ["Ga", 0.1667, 0.8333, 0.5063], ["Ga", 0.0, 0.0, 0.5063], ["Ga", 0.1667, 0.3333, 0.5063], ["Ga", 0.3333, 0.6667, 0.5063], ["Ga", 0.3333, 0.1667, 0.5063], ["Ga", 0.5, 0.5, 0.5063], ["Ga", 0.6667, 0.8333, 0.5063], ["Ga", 0.5, 0.0, 0.5063], ["Ga", 0.6667, 0.3333, 0.5063], ["Ga", 0.8333, 0.6667, 0.5063], ["Ga", 0.8333, 0.1667, 0.5063], ["N", 0.1667, 0.6667, 0.4921], ["N", 0.3333, 1.0, 0.4921], ["N", 0.1667, 0.1667, 0.4921], ["N", 0.3333, 0.5, 0.4921], ["N", 0.5, 0.8333, 0.4921], ["N", 0.5, 0.3333, 0.4921], ["N", 0.6667, 0.6667, 0.4921], ["N", 0.8333, 1.0, 0.4921], ["N", 0.6667, 0.1667, 0.4921], ["N", 0.8333, 0.5, 0.4921], ["N", 0.0, 0.8333, 0.4921], ["N", 1.0, 0.3333, 0.4921], ["Ga", 0.1667, 0.6667, 0.4488], ["Ga", 0.3333, 1.0, 0.4488], ["Ga", 0.1667, 0.1667, 0.4488], ["Ga", 0.3333, 0.5, 0.4488], ["Ga", 0.5, 0.8333, 0.4488], ["Ga", 0.5, 0.3333, 0.4488], ["Ga", 0.6667, 0.6667, 0.4488], ["Ga", 0.8333, 1.0, 0.4488], ["Ga", 0.6667, 0.1667, 0.4488], ["Ga", 0.8333, 0.5, 0.4488], ["Ga", 0.0, 0.8333, 0.4488], ["Ga", 1.0, 0.3333, 0.4488], ["N", 0.0, 0.5, 0.4346], ["N", 0.1667, 0.8333, 0.4346], ["N", 0.0, 0.0, 0.4346], ["N", 0.1667, 0.3333, 0.4346], ["N", 0.3333, 0.6667, 0.4346], ["N", 0.3333, 0.1667, 0.4346], ["N", 0.5, 0.5, 0.4346], ["N", 0.6667, 0.8333, 0.4346], ["N", 0.5, 0.0, 0.4346], ["N", 0.6667, 0.3333, 0.4346], ["N", 0.8333, 0.6667, 0.4346], ["N", 0.8333, 0.1667, 0.4346], ["Ga", 0.0, 0.5, 0.3913], ["Ga", 0.1667, 0.8333, 0.3913], ["Ga", 0.0, 0.0, 0.3913], ["Ga", 0.1667, 0.3333, 0.3913], ["Ga", 0.3333, 0.6667, 0.3913], ["Ga", 0.3333, 0.1667, 0.3913], ["Ga", 0.5, 0.5, 0.3913], ["Ga", 0.6667, 0.8333, 0.3913], ["Ga", 0.5, 0.0, 0.3913], ["Ga", 0.6667, 0.3333, 0.3913], ["Ga", 0.8333, 0.6667, 0.3913], ["Ga", 0.8333, 0.1667, 0.3913], ["N", 0.1667, 0.6667, 0.3771], ["N", 0.3333, 1.0, 0.3771], ["N", 0.1667, 0.1667, 0.3771], ["N", 0.3333, 0.5, 0.3771], ["N", 0.5, 0.8333, 0.3771], ["N", 0.5, 0.3333, 0.3771], ["N", 0.6667, 0.6667, 0.3771], ["N", 0.8333, 1.0, 0.3771], ["N", 0.6667, 0.1667, 0.3771], ["N", 0.8333, 0.5, 0.3771], ["N", 0.0, 0.8333, 0.3771], ["N", 1.0, 0.3333, 0.3771], ["H", 0.3333, 1.0, 0.3545], ["H", 0.1667, 0.1667, 0.3545], ["H", 0.3333, 0.5, 0.3545], ["H", 0.5, 0.8333, 0.3545], ["H", 0.6667, 0.6667, 0.3545], ["H", 0.6667, 0.1667, 0.3545], ["H", 0.8333, 0.5, 0.3545], ["H", 0.0, 0.8333, 0.3545], ["H", 1.0, 0.3333, 0.3545], ["Ga", 0.0068, 0.5073, 0.9992], ["Ga", 0.1678, 0.839, 0.0029], ["Ga", 0.002, 0.0074, 0.9987], ["Ga", 0.1707, 0.3383, 0.0], ["Ga", 0.3368, 0.6728, 0.0006], ["Ga", 0.3359, 0.172, 0.9993], ["Ga", 0.5006, 0.5037, 0.9973], ["Ga", 0.6709, 0.8382, 0.998], ["Ga", 0.5052, 0.0023, 0.9995], ["Ga", 0.6658, 0.3412, 0.9992], ["Ga", 0.8377, 0.6757, 0.998], ["Ga", 0.8365, 0.1745, 0.0], ["N", 0.1694, 0.6714, 0.0148], ["N", 0.3398, 0.0069, 0.014], ["N", 0.1692, 0.1704, 0.0137], ["N", 0.337, 0.5049, 0.0138], ["N", 0.5058, 0.8377, 0.0141], ["N", 0.5004, 0.3385, 0.0137], ["N", 0.6684, 0.6699, 0.0125], ["N", 0.8343, 0.0058, 0.0135], ["N", 0.6682, 0.1736, 0.0131], ["N", 0.8381, 0.5075, 0.0127], ["N", 0.9996, 0.8405, 0.0142], ["N", 0.0047, 0.3403, 0.0142], ["Ga", 0.1668, 0.6664, 0.0578], ["Ga", 0.3351, 0.0018, 0.0574], ["Ga", 0.1669, 0.1668, 0.0571], ["Ga", 0.3344, 0.5004, 0.057], ["Ga", 0.5013, 0.834, 0.0572], ["Ga", 0.5, 0.3343, 0.057], ["Ga", 0.6666, 0.6669, 0.0563], ["Ga", 0.8331, 0.0004, 0.0569], ["Ga", 0.6667, 0.1677, 0.0569], ["Ga", 0.8343, 0.5015, 0.0566], ["Ga", 0.9988, 0.8341, 0.0574], ["Ga", 0.0009, 0.3345, 0.0573], ["N", 0.0, 0.5, 0.0717], ["N", 0.1667, 0.8333, 0.0717], ["N", 0.0, 0.0, 0.0717], ["N", 0.1667, 0.3333, 0.0717], ["N", 0.3333, 0.6667, 0.0717], ["N", 0.3333, 0.1667, 0.0717], ["N", 0.5, 0.5, 0.0717], ["N", 0.6667, 0.8333, 0.0717], ["N", 0.5, 0.0, 0.0717], ["N", 0.6667, 0.3333, 0.0717], ["N", 0.8333, 0.6667, 0.0717], ["N", 0.8333, 0.1667, 0.0717], ["Ga", 0.0, 0.5, 0.115], ["Ga", 0.1667, 0.8333, 0.115], ["Ga", 0.0, 0.0, 0.115], ["Ga", 0.1667, 0.3333, 0.115], ["Ga", 0.3333, 0.6667, 0.115], ["Ga", 0.3333, 0.1667, 0.115], ["Ga", 0.5, 0.5, 0.115], ["Ga", 0.6667, 0.8333, 0.115], ["Ga", 0.5, 0.0, 0.115], ["Ga", 0.6667, 0.3333, 0.115], ["Ga", 0.8333, 0.6667, 0.115], ["Ga", 0.8333, 0.1667, 0.115], ["N", 0.1667, 0.6667, 0.1292], ["N", 0.3333, 1.0, 0.1292], ["N", 0.1667, 0.1667, 0.1292], ["N", 0.3333, 0.5, 0.1292], ["N", 0.5, 0.8333, 0.1292], ["N", 0.5, 0.3333, 0.1292], ["N", 0.6667, 0.6667, 0.1292], ["N", 0.8333, 1.0, 0.1292], ["N", 0.6667, 0.1667, 0.1292], ["N", 0.8333, 0.5, 0.1292], ["N", 0.0, 0.8333, 0.1292], ["N", 1.0, 0.3333, 0.1292], ["Ga", 0.1667, 0.6667, 0.1725], ["Ga", 0.3333, 1.0, 0.1725], ["Ga", 0.1667, 0.1667, 0.1725], ["Ga", 0.3333, 0.5, 0.1725], ["Ga", 0.5, 0.8333, 0.1725], ["Ga", 0.5, 0.3333, 0.1725], ["Ga", 0.6667, 0.6667, 0.1725], ["Ga", 0.8333, 1.0, 0.1725], ["Ga", 0.6667, 0.1667, 0.1725], ["Ga", 0.8333, 0.5, 0.1725], ["Ga", 0.0, 0.8333, 0.1725], ["Ga", 1.0, 0.3333, 0.1725], ["N", 0.0, 0.5, 0.1867], ["N", 0.1667, 0.8333, 0.1867], ["N", 0.0, 0.0, 0.1867], ["N", 0.1667, 0.3333, 0.1867], ["N", 0.3333, 0.6667, 0.1867], ["N", 0.3333, 0.1667, 0.1867], ["N", 0.5, 0.5, 0.1867], ["N", 0.6667, 0.8333, 0.1867], ["N", 0.5, 0.0, 0.1867], ["N", 0.6667, 0.3333, 0.1867], ["N", 0.8333, 0.6667, 0.1867], ["N", 0.8333, 0.1667, 0.1867], ["Ga", 0.0, 0.5, 0.23], ["Ga", 0.1667, 0.8333, 0.23], ["Ga", 0.0, 0.0, 0.23], ["Ga", 0.1667, 0.3333, 0.23], ["Ga", 0.3333, 0.6667, 0.23], ["Ga", 0.3333, 0.1667, 0.23], ["Ga", 0.5, 0.5, 0.23], ["Ga", 0.6667, 0.8333, 0.23], ["Ga", 0.5, 0.0, 0.23], ["Ga", 0.6667, 0.3333, 0.23], ["Ga", 0.8333, 0.6667, 0.23], ["Ga", 0.8333, 0.1667, 0.23], ["N", 0.1667, 0.6667, 0.2442], ["N", 0.3333, 1.0, 0.2442], ["N", 0.1667, 0.1667, 0.2442], ["N", 0.3333, 0.5, 0.2442], ["N", 0.5, 0.8333, 0.2442], ["N", 0.5, 0.3333, 0.2442], ["N", 0.6667, 0.6667, 0.2442], ["N", 0.8333, 1.0, 0.2442], ["N", 0.6667, 0.1667, 0.2442], ["N", 0.8333, 0.5, 0.2442], ["N", 0.0, 0.8333, 0.2442], ["N", 1.0, 0.3333, 0.2442], ["H", 0.3333, 1.0, 0.2668], ["H", 0.1667, 0.1667, 0.2668], ["H", 0.3333, 0.5, 0.2668], ["H", 0.5, 0.8333, 0.2668], ["H", 0.6667, 0.6667, 0.2668], ["H", 0.6667, 0.1667, 0.2668], ["H", 0.8333, 0.5, 0.2668], ["H", 0.0, 0.8333, 0.2668], ["H", 1.0, 0.3333, 0.2668], ["Er", 0.523, 0.6241, 0.8716], ["O", 0.4893, 0.8228, 0.7167], ["O", 0.1715, 0.2753, 0.8315], ["O", 0.1703, 0.8163, 0.6621], ["O", 0.3094, 0.1855, 0.8833], ["Er", 0.8212, 0.4774, 0.6887], ["Er", 0.3256, 0.772, 0.8755], ["O", 0.168, 0.852, 0.963], ["O", 0.6737, 0.3693, 0.9581], ["O", 0.5508, 0.9, 0.8914], ["O", 0.1204, 0.6004, 0.8961], ["O", 0.3425, 0.7553, 0.7723], ["Sc", 0.1553, 0.2973, 0.7476], ["O", 0.4867, 0.5511, 0.7749], ["O", 0.8734, 0.1175, 0.8383], ["Sc", 0.9882, 0.1814, 0.9351], ["Sc", 0.4453, 0.9405, 0.7491], ["O", 0.0101, 0.9283, 0.8332], ["O", 0.5045, 0.4666, 0.8337], ["O", 0.5911, 0.1008, 0.7183], ["O", 0.5289, 0.4381, 0.898], ["O", 0.3377, 0.17, 0.6625], ["Sc", 0.5062, 0.8179, 0.935], ["Sc", 0.5318, 0.1121, 0.8059], ["O", 0.2729, 0.8697, 0.9092], ["Er", 0.78, 0.1957, 0.747], ["O", 0.6555, 0.8388, 0.6624], ["Sc", 0.3323, 0.4007, 0.8059], ["O", 0.674, 0.8413, 0.9563], ["O", 0.8062, 0.396, 0.7323], ["O", 0.0046, 0.9896, 0.6624], ["Er", 0.3406, 0.3174, 0.9275], ["Sc", 0.6456, 0.6517, 0.8023], ["Er", 0.9814, 0.1465, 0.686], ["O", 0.0181, 0.4544, 0.8319], ["Er", 0.8679, 0.7505, 0.8662], ["O", 0.0182, 0.516, 0.9568], ["Sc", 0.006, 0.2849, 0.811], ["O", 0.742, 0.5687, 0.7814], ["O", 0.8568, 0.8263, 0.7154], ["Er", 0.5062, 0.3055, 0.8624], ["O", 0.3081, 0.6458, 0.6618], ["Er", 0.552, 0.3966, 0.7551], ["O", 0.1487, 0.3006, 0.9044], ["O", 0.9786, 0.6638, 0.7184], ["Er", 0.9328, 0.4643, 0.8742], ["O", 0.7118, 0.71, 0.9011], ["O", 0.6127, 0.041, 0.7772], ["Er", 0.2212, 0.632, 0.8107], ["Er", 0.8334, 0.4643, 0.8052], ["Er", 0.2028, 0.517, 0.9306], ["O", 0.4268, 0.2506, 0.7188], ["Er", 0.3885, 0.6331, 0.7434], ["O", 0.2121, 0.629, 0.7171], ["Sc", 0.8291, 0.3631, 0.9392], ["O", 0.4988, 0.4902, 0.9563], ["O", 0.6002, 0.1712, 0.8493], ["O", 0.3397, 0.6784, 0.9601], ["O", 0.9941, 0.4755, 0.6645], ["O", 0.9872, 0.0256, 0.958], ["Er", 0.1343, 0.8691, 0.8017], ["O", 0.9689, 0.1303, 0.7784], ["Er", 0.1034, 0.1409, 0.8704], ["Sc", 0.4807, 0.1459, 0.6882], ["Sc", 0.1614, 0.4811, 0.6861], ["O", 0.345, 0.0209, 0.7804], ["Sc", 0.677, 0.5397, 0.9318], ["O", 0.4956, 0.9805, 0.9581], ["Sc", 0.3147, 0.7996, 0.6873], ["O", 0.2961, 0.955, 0.7162], ["O", 0.481, 0.9788, 0.664], ["O", 0.029, 0.6491, 0.7857], ["Sc", 0.8508, 0.8671, 0.93], ["O", 0.8419, 0.5247, 0.9114], ["O", 0.304, 0.436, 0.7177], ["O", 0.839, 0.663, 0.6632], ["O", 0.893, 0.0406, 0.9007], ["O", 0.908, 0.3453, 0.7808], ["O", 0.8457, 0.6993, 0.9563], ["Sc", 0.3546, 0.3364, 0.6856], ["O", 0.9964, 0.8517, 0.903], ["Sc", 0.2591, 0.0838, 0.7458], ["O", 0.1744, 0.3378, 0.9588], ["Sc", 0.6487, 0.9851, 0.6892], ["O", 0.1716, 0.3209, 0.6632], ["Er", 0.7331, 0.0829, 0.876], ["O", 0.675, 0.5529, 0.7216], ["O", 0.809, 0.1363, 0.6625], ["Sc", 0.335, 0.9941, 0.9423], ["O", 0.111, 0.1196, 0.7223], ["O", 0.7144, 0.7807, 0.8389], ["O", 0.5019, 0.4981, 0.6633], ["O", 0.1958, 0.4481, 0.7804], ["O", 0.7848, 0.8299, 0.7781], ["Er", 0.6806, 0.6837, 0.6852], ["Er", 0.0487, 0.7169, 0.9277], ["O", 0.391, 0.6365, 0.905], ["Sc", 0.8542, 0.6911, 0.7464], ["O", 0.6445, 0.3087, 0.6647], ["Er", 0.057, 0.8668, 0.6931], ["O", 0.852, 0.2092, 0.9595], ["O", 0.3721, 0.6363, 0.8406], ["O", 0.8268, 0.5526, 0.848], ["O", 0.3082, 0.2671, 0.7713], ["O", 0.0252, 0.3341, 0.7207], ["O", 0.3376, 0.168, 0.9577], ["O", 0.8133, 0.0476, 0.7197], ["Er", 0.0269, 0.5247, 0.746], ["O", 0.2371, 0.8086, 0.8345], ["Sc", 0.9162, 0.9783, 0.7472], ["Sc", 0.8636, 0.9595, 0.8141], ["O", 0.6118, 0.2984, 0.7907], ["O", 0.0624, 0.9132, 0.759], ["O", 0.8428, 0.2751, 0.9002]]}, "definitions": "The barrier for holes is the channel's valence edge less the insulator's, and that for electrons is the insulator's conduction edge less the channel's. By our own rule, the glass's valence edge passes over one filled level for every 20 anions, which in oxides usually puts it 0.2 to 0.7 eV under the highest, and with nitrogen can put it further. Its conduction edge passes over up to as many empty levels that are spread over fewer than ten atoms.", "run_times": ["r²SCAN and HSE06 on the channel's crystal in our DFT code (4 atoms): 11 s on 16 vCPUs (Intel Xeon).", "melt, quench and vibrations of the glass with PET-MAD, 6 runs (100 atoms): 2,528 to 2,619 s each on 4 vCPUs (AMD EPYC).", "r²SCAN relaxation of the glass in our DFT code, 6 runs (100 atoms): 196 to 622 s each on 16 vCPUs (Intel Xeon).", "levels of the glass in our DFT code, once with HSE06 and twice with dielectric-dependent PBE0, 6 runs (100 atoms): 238 to 430 s each on 16 vCPUs (AMD EPYC, Intel Xeon).", "melt and quench of the insulator on the channel with PET-MAD, 10 runs (282 atoms): 744 to 2,513 s each on 16 vCPUs (AMD EPYC, Intel Xeon).", "r²SCAN relaxation of the stack in our DFT code, 10 runs (372 atoms): 472 to 1,473 s each on 16 vCPUs (AMD EPYC, Intel Xeon)."]}